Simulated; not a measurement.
{"formula": "BeAl2SiN4", "space_group": "I-42m", "property": "point defect", "of": {"defect": "Ti on Al's site"}, "method": {"name": "r²SCAN supercell at one k-point, searched from several starting structures in PBEsol, relaxed in VASP, given its energies by single points in our DFT code, corrected for its size, and set against HSE06's band edges", "program": "VASP 6.6.1 for the supercells' structures, with our DFT code for their energies, our DFT code for the band edges and the permittivity, and pydefect 0.10.1 for the correction", "known_error": "Twenty-nine levels of Ti to Cu, nearly all in tetrahedral semiconductors, were 0.2 eV from measured ones on average, but both in gaps of over 3.5 eV were 0.8 too high; formation energies were 0.5 eV off for Schottky and Frenkel pairs, nearly all in halides, and a like calculation of neutral oxygen vacancies was 0.8 eV off. All those tests but the oxygen vacancies' had VASP's energies for the supercells, and not our DFT code's. The cells weren't relaxed again in our DFT code, which would usually change the energies only slightly."}, "notes": ["Charges from +1 to −3 were calculated, in a supercell of 96 atoms whose images lie 9.9 Å apart. There, at one mean-value k-point, away from Γ, VASP relaxed 16 defect structures with PBEsol, and then, with r²SCAN, the best at each charge that the defect held. A relaxation stops, often at its first step in the second functional, once it is predicted to gain under 4 meV more in the first or 8 meV in the second, and that gain is counted. One that runs out of steps may have up to 50 meV left. The size correction (after Kumagai and Oba) uses a static permittivity of 8.1 to 8.8 by axis.", "Aligned by the mean electrostatic potential, HSE06's valence-band top lies 0.69 eV below r²SCAN's, and its conduction-band bottom 0.03 eV below r²SCAN's, whose gap is 4.03 eV with the supercell's settings. Unless it is said below, a deep level stays put while those edges move, so its depth changes by that edge's shift.", "Where Ti has a partly filled d or f shell, its levels are less sure, since r²SCAN misplaces such a shell.", "The remaining notes are on the crystal's structure and ground state.", "The gap in r²SCAN is typically 20 to 30% too narrow, by our tests."], "caution": "Some of these results are doubtful; see the notes after them.", "values": {"host_band_gap_eV": 4.69, "stable_charges": [1, 0], "further_charges_may_be_stable": true, "transition_levels": [{"charges": "+1/0", "above_valence_band_eV": null, "below_conduction_band_eV": null}], "formation_energy_with_fermi_level_at_valence_band_top_eV": {"+1": -1.56, "0": null}, "formation_energy_with_fermi_level_in_mid_gap_eV": 0.78, "growth_for_these_energies": {"favours_the_defect": "most", "chemical_potentials_from_elements_at_0_K_eV": {"Ti": -2.85, "Al": -2.23}, "in_equilibrium_with": ["the phases into which the crystal would decompose, in its place", "solid AlN from the Materials Project", "solid TiN from the Materials Project"]}, "unpaired_electrons": {"+1": 0, "0": 1}}, "structure": {"cell": {"a": 4.22, "c": 8.446}, "sites": [["Be", "2a", 0, 0, 0], ["Al", "4d", 0, 0.5, 0.25], ["Si", "2b", 0, 0, 0.5], ["N", "8i", 0.2435, 0.2435, 0.3831]], "relaxed_in": "r²SCAN", "starting_structure": "a calculated one from the Alexandria database"}, "ground_state": {"method": "r²SCAN", "program": "our DFT code", "energy_above_hull_meV_per_atom": 50, "magnetic_order": "none"}, "notes_on_the_results": {"notes": ["The formation energies and levels are from single points in our DFT code with r²SCAN, at the same k-point, on the structures that VASP relaxed: the perfect cell's and the defect's at charges of +1, 0, −1, −2 and −3, and also as the trapped electron distorts it. The elements' energies are our DFT code's too, as the chemical potentials are. The structures, the spins, the orbitals that decide which states count and the relaxation that follows a capture are VASP's. So are r²SCAN's own gap and band edges above.", "It isn't known whether the defect can turn negative.", "At a charge of +1, it has 4 N at 1.90 Å, where Al had 4 N at 1.87 Å. At a charge of 0 the defect has the localised electron. 88% of its orbital is on one Ti. The Ti's 4 bonds to N, of 1.90 Å, lengthen by 0.07 Å.", "These energies put the crystal 50 meV per atom above its competing phases of other formulas, so it is taken as level with them, which narrows the chemical potentials' range or fixes them.", "The following capture's numbers are only for information, and aren't settled, since the energy of one of its two charges isn't. At a charge of 0 the defect can capture a hole from the valence-band top, which frees 3.20 eV. The atoms then move, by 0.8 amu^½ Å in mass-weighted distance, and give 0.70 eV to phonons, so the emission peaks at 2.50 eV. Of that relaxation, 0.23 eV is the correction for the cell's size, mostly for the ions' polarisation beyond it. The motion and its forces are only those within the cell. By the forces that set off that motion, the phonons' mean energy is 94 meV, and so the Huang–Rhys factor is 7.4. That makes the band 0.60 eV wide at half its height in the cold, and 0.62 eV at 300 K. The two states' parabolas cross 2.3 eV up, which is the classical barrier to capture without light. Any error in HSE06's gap passes into these energies.", "At a charge of 0 the electron settles deeply on Ti, whose empty d levels r²SCAN may put far too low, so that charge's energy and levels aren't settled.", "These numbers aren't settled, and are only for information. With the Fermi level at the valence-band top, the formation energy came out at 1.64 eV at a charge of 0. A localised carrier's energy is from an orbital of the distorted cell without it, and moves with its band edge from r²SCAN to HSE06. Counted from the valence-band top, the runs put the level (+1/0) at 3.20 eV.", "With the Fermi level at the valence-band top, the formation energy is 7.74 eV at a charge of −1, 13.42 eV at −2 and 19.61 eV at −3. By these runs those charges are never stable, and in a larger cell the defect may not keep them.", "N₂ is taken as no richer than at 1000 K and 1 bar, and all else is at 0 K. With the Fermi level less than 1.56 eV above the valence-band top its energy is below zero, so it would form until it had pushed the Fermi level back. No growth is in equilibrium with so unstable a crystal. Its own atoms' chemical potentials are on average 0.05 eV higher than those that are used, and one element's may be many times that, which would shift the formation energies, but not the levels.", "Only the nearest neighbours are listed, so longer bonds may be left out. HSE06 often makes so wide a gap too narrow, by a few tenths of an eV or, in the widest, by over 2 eV, so levels may lie further from one edge or both than is given, and one just inside the true gap may be missed. The edges' error also passes into the formation energies of charged states, and of those with a shallow or localised carrier."]}, "run_times": {"this_property": ["Our DFT code, r²SCAN single point, 8 runs: from 5 s (8 atoms, 128 k-points) to 87 s (96 atoms, 1 k-point, spin-polarised) on 4 vCPUs (Intel Xeon), summing to 5.6 min.", "Our DFT code, HSE06 single point with band energies (8 atoms, 75 k-points, bands at 1 k-point): 6 s on 16 vCPUs (Intel Xeon Platinum 8488C).", "Our DFT code, r²SCAN single point with band energies, 2 runs (8 atoms, 245 k-points): 7 s (bands at 4 k-points) and 13 s (bands at 22 k-points) on 4 vCPUs (Intel Xeon).", "Our DFT code, r²SCAN DFPT Γ-point phonons, permittivity and Born charges with their ground state (8 atoms, 128 k-points, further k-points of its own for the field's response): 20 s on 4 vCPUs (Intel Xeon Platinum 8124M).", "pydefect, finite-size charge corrections, 26 runs: 2 to 4 s each on 4 vCPUs (AMD EPYC), summing to 69 s.", "Its runs, timed or not, include those on the perfect crystal, and any on an element, but not those behind its hull of competing phases."]}}